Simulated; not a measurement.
{"formula": "Eu3As2S8", "space_group": "R-3c", "property": "altermagnetism and spin splitting", "method": {"name": "r²SCAN+rVV10", "program": "dft", "known_error": "Its classing of a given order agreed with a second analysis for all 137 antiferromagnets in our tests, so it is as sure as the calculated order and structure."}, "notes": ["These values belong to the calculated collinear order, which may well not be the real one, and another order would have others.", "The remaining notes are on the crystal's structure and ground state.", "r²SCAN can make the volume of a compound of divalent Eu 5% too small.", "r²SCAN puts europium's filled 4f states too high, so the real gap may be much wider than r²SCAN's.", "r²SCAN+rVV10 can choose the wrong magnetic order, or give one to a crystal that really has none."], "caution": "Some of these results are doubtful; see the notes after them.", "structure": {"cell": {"a": 9.078, "c": 27.301}, "sites": [["Eu", "18e", 0.3216, 0, 0.25], ["As", "12c", 0, 0, 0.1599], ["S", "12c", 0, 0, 0.0788], ["S", "36f", 0.0369, 0.2435, 0.6858]], "relaxed_in": "r²SCAN+rVV10", "starting_structure": "a measured one from the Crystallography Open Database"}, "values": {"is_altermagnet": false, "largest_spin_moment_within_a_sphere_μB": 6.77, "best_other_order_less_best_altermagnet_meV_per_magnetic_atom": -0.9}, "ground_state": {"method": "r²SCAN+rVV10", "program": "dft", "energy_above_hull_meV_per_atom": 39, "magnetic_order": "antiferromagnetic", "kind_of_order_is_decided_in_this_method": false}, "notes_on_the_results": {"notes": ["In the calculated order, spins are parallel out to 5.34 Å, and opposed in all of the Eu–Eu pairs at 5.41 Å and in all at 5.50 Å. The real crystal's pattern can be another.", "It isn't an altermagnet, since an inversion takes one spin's atoms to the other's, which makes the two spins' bands the same at every k-point. Of the orders that were searched, the best altermagnet lies within 1 meV per Eu of it, which is too close to rank. That compares the best order of each sort on the structure and k-points of the search's rougher runs, and so leaves out what each gains by relaxing.", "The remaining notes are on the crystal's structure and ground state.", "Its volume ends 5% smaller than in the measured structure from which it began, which is beyond the usual error.", "The magnetic order is undecided, since the lowest states are too close to rank with confidence.", "The gap depends on the order: in r²SCAN+rVV10 and on the same k-points, another state, with a net moment of 7.0 μB per formula unit, has a gap that is 0.07 eV narrower."]}}